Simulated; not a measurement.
{"formula": "Ca2MgPd3Al4", "space_group": "P-4m2", "property": "Bader charges", "method": {"name": "r²SCAN, with Bader's analysis of the density", "program": "our DFT code", "known_error": "In our tests on over 100 crystals, our DFT code's and VASP's mean charges of an element differed by 0.01 e in the median, and by about 0.3 e at most, in perchlorates, where our DFT code's match a calculation with all the electrons."}, "notes": ["Sites are numbered by element in the order of the structure's list, and are given only where an element's atoms differ by 0.05 e or more.", "A Bader charge is not an oxidation state: in a salt it's usually smaller, and in an alloy it also counts how the atoms share the space.", "Our own script averages the atoms' charges, and gives any maximum of the density on a bond between two like atoms of a non-metal or metalloid to those atoms.", "Electrons between the atoms, as in an electride, count as an atom's unless the density has a maximum there."], "values": {"mean_charges_e": {"Ca": 1.39, "Mg": 1.46, "Pd": -2.53, "Al": 0.84}, "charges_of_unlike_sites_e": {"Pd1": -2.08, "Pd2": -2.76, "Al1": 1.51, "Al2": 1.54, "Al3": 0.16}, "mean_basin_volumes_Å3": {"Ca": 14.2, "Mg": 7.0, "Pd": 33.4, "Al": 15.2}}, "structure": {"cell": {"a": 4.164, "c": 11.315}, "sites": [["Ca", "2g", 0, 0.5, 0.2617], ["Mg", "1a", 0, 0, 0], ["Pd", "1b", 0.5, 0.5, 0], ["Pd", "2g", 0, 0.5, 0.6274], ["Al", "1c", 0.5, 0.5, 0.5], ["Al", "1d", 0, 0, 0.5], ["Al", "2g", 0, 0.5, 0.8498]], "relaxed_in": "r²SCAN", "starting_structure": "a calculated one from the Alexandria database"}, "ground_state": {"method": "r²SCAN", "program": "our DFT code", "energy_above_hull_meV_per_atom": 107, "magnetic_order": "none"}, "run_times": {"this_property": ["Our DFT code, r²SCAN single point with Bader charges (10 atoms, 432 k-points): 31 s on 4 vCPUs (AMD EPYC)."]}}